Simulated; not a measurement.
{"formula": "C7H9FN2O2", "space_group": "P-1", "property": "effective masses", "method": {"name": "r²SCAN+rVV10 without spin–orbit coupling or phonons, as the bare bands' conductivity masses, averaged over each edge's carriers at 300 K", "program": "The DFT code and BoltzTraP2 26.3.1"}, "notes": ["A carrier's mass is the harmonic mean over directions.", "The distance to the next band is the least at one k-point, among the states within 0.1 eV of the edge.", "A density-of-states mass gives the effective density of states at 300 K, and can lie under the conductivity mass where a band isn't parabolic.", "Values are capped at 50 mₑ. A heavier mass is only rough, and the interpolation's noise can make it far too light.", "Coordinates of k are in the reciprocal axes of the conventional cell.", "The remaining notes are on the crystal's structure and ground state.", "In a crystal of molecules, the gap in r²SCAN+rVV10 was typically 35 to 45% narrower than by G₀W₀ in our tests."], "caution": "Some of these results are doubtful; see the notes after them.", "structure": {"cell": {"a": 4.343, "b": 8.171, "c": 10.638, "alpha": 91.07, "beta": 78.63, "gamma": 83.94}, "sites": [["C", "2i", 0.0455, 0.2245, 0.1893], ["C", "2i", 0.0738, 0.0751, 0.2441], ["C", "2i", 0.1074, 0.2748, 0.955], ["C", "2i", 0.1504, 0.9674, 0.6479], ["C", "2i", 0.268, 0.2647, 0.0708], ["C", "2i", 0.3298, 0.5738, 0.3499], ["C", "2i", 0.3952, 0.6933, 0.6598], ["H", "2i", 0.0403, 0.1549, 0.9309], ["H", "2i", 0.1048, 0.6372, 0.0246], ["H", "2i", 0.1323, 0.6404, 0.4158], ["H", "2i", 0.2658, 0.3148, 0.8715], ["H", "2i", 0.3505, 0.3831, 0.0888], ["H", "2i", 0.2762, 0.5676, 0.2542], ["H", "2i", 0.4745, 0.1729, 0.0514], ["H", "2i", 0.4395, 0.1395, 0.4752], ["H", "2i", 0.4542, 0.3685, 0.6522], ["O", "2i", 0.147, 0.1028, 0.5969], ["O", "2i", 0.3621, 0.4108, 0.3989], ["N", "2i", 0.1952, 0.6565, 0.7605], ["N", "2i", 0.3834, 0.8403, 0.6034], ["F", "2i", 0.3154, 0.9587, 0.1975]], "relaxed_in": "r²SCAN+rVV10", "starting_structure": "a measured one from the Crystallography Open Database"}, "values": {"electron_mass_mₑ": 2.8, "electron_masses_by_direction_mₑ": {"at 16° from a": 1.4, "at 9° from [1−11]": 3.4, "at 9° from [1−1−1]": 14}, "electron_density_of_states_mass_mₑ": 3.0, "effective_density_of_conduction_states_at_300_K_per_cm3": 1.3e+20, "conduction_bottom_at": "zone-boundary point k = (0, 0, 0.5)", "distance_to_the_next_conduction_band_eV": 0.26, "hole_mass_mₑ": 13, "hole_masses_by_direction_mₑ": {"at 30° from [1−10]": 8.1, "at 6° from [110]": 10, "at 5° from the normal to the ab plane": "over 50"}, "hole_density_of_states_mass_mₑ": 10, "effective_density_of_valence_states_at_300_K_per_cm3": 8.3e+20, "valence_top_at": "zone-boundary point k = (0.5, 0, 0.5)", "distance_to_the_next_valence_band_eV": 0.0}, "ground_state": {"method": "r²SCAN+rVV10", "program": "dft", "energy_above_hull_meV_per_atom": 249, "magnetic_order": "none"}, "notes_on_the_results": {"notes": ["Holes, whose edge lies at the zone-boundary point k = (0.5, 0, 0.5): 8.12 mₑ at 30° from [1−10], 10.5 at 6° from [110] and 78 at 5° from the normal to the ab plane, with a harmonic mean of 13.0. Their density-of-states mass, with all bands and valleys, is 10.3 mₑ. At the edge's own wavevector, the next band lies 0.05 eV lower. Among the states within 0.1 eV of the edge, that vertical distance falls to zero.", "The remaining notes are on the crystal's structure and ground state.", "Its volume ends 10% smaller than in the measured structure from which it began. The calculation leaves out thermal and zero-point expansion."], "on_the_method": {"known_error": "We have no test on crystals of molecules or on bands as narrow as its holes', whose masses depend strongly on the functional, and whose real carriers often hop as small polarons."}}, "run_times": {"this_property": ["r²SCAN+rVV10 single point with band energies, 6 runs (42 atoms, 30 k-points): from 7 s (bands at 1 k-point) to 51 s (bands at 320 k-points) on 16 vCPUs (Intel Xeon), summing to 3.0 min.", "BoltzTraP2, band interpolation and Boltzmann transport (42 atoms, 4 bands, 501 irreducible k-points): 5 s on 4 vCPUs (Intel Xeon).", "Together these used 49 vCPU-minutes."]}}